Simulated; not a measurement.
{"formula": "BaPtP2O7", "space_group": "Pnma", "property": "relaxed structure and formation energy", "method": {"name": "r²SCAN", "program": "dft", "known_error": "On oxides and halides in our tests, it missed measured formation enthalpies by 0.07 eV per atom and volumes by 1% on average. Its competing phases and elements may have used any of our builds. Put on one zero, their energies agreed within 0.13 meV per atom in nine of ten, but about one magnetic run in fifty ended in another state."}, "notes": ["A learned potential took the relaxation's first steps, and DFT finished it. No distortion of lower symmetry was looked for, except any that an order of spins or orbitals brings, so the crystal may be unstable against one.", "The values with spin–orbit coupling rest on a further run, with no atom moved. All the others leave it out.", "The hull is built from a list of measured and predicted phases of these elements, in the same method. Most of those were relaxed by a learned potential and then loosely by DFT, which in a few left the potential's cell as it was.", "In our tests the cohesive energies of 22 transition metals missed by 0.4 eV per atom on average, and a compound carries its elements' errors in proportion.", "A label such as P1 counts that element's sites, in the structure's order.", "The formation energy is relative to bcc Ba, fcc Pt, black P (measured enthalpies usually start from red P or else from white P, which lies higher) and O₂ molecules.", "Our list of phases has no other structure of this formula, so none was compared.", "In our tests on compounds of Rh, Ir, Pd, Pt or Au with oxygen or a halogen, the gap in r²SCAN was typically 30 to 50% narrower than HSE06's, which may itself be too wide."], "structure": {"cell": {"a": 13.888, "b": 6.203, "c": 7.532}, "sites": [["Ba", "4c", 0.2386, 0.25, 0.2508], ["Pt", "4a", 0, 0, 0], ["P", "4c", 0.1205, 0.25, 0.7259], ["P", "4c", 0.4149, 0.25, 0.8164], ["O", "4c", 0.0239, 0.25, 0.6077], ["O", "4c", 0.2051, 0.25, 0.6046], ["O", "4c", 0.3451, 0.25, 0.9652], ["O", "8d", 0.0931, 0.5424, 0.2043], ["O", "8d", 0.1177, 0.0445, 0.8423]], "relaxed_in": "r²SCAN", "before_relaxation": {"source": "a guess, made by putting other elements into another crystal's structure, and relaxing or resizing it with learned potentials", "space_group": "Pnma", "cell": {"a": 14.197, "b": 5.946, "c": 7.601}, "sites": [["Ba", "4c", 0.2406, 0.25, 0.2505], ["Pt", "4a", 0, 0, 0], ["P", "4c", 0.1186, 0.25, 0.7249], ["P", "4c", 0.4183, 0.25, 0.8194], ["O", "4c", 0.0253, 0.25, 0.6046], ["O", "4c", 0.2041, 0.25, 0.6107], ["O", "4c", 0.3492, 0.25, 0.9658], ["O", "8d", 0.0899, 0.5345, 0.2065], ["O", "8d", 0.1149, 0.0367, 0.8421]]}}, "values": {"formation_energy_eV_per_atom": -2.333, "energy_above_hull_meV_per_atom": 0, "cohesive_energy_eV_per_atom": 5.46, "band_gap_eV": 1.28, "gap_is_direct": true, "least_direct_gap_eV": 1.28, "density_g_per_cm3": 5.18, "volume_Å3_per_atom": 14.75, "magnetic_order": "none", "formation_energy_with_spin_orbit_eV_per_atom": -2.332, "band_gap_with_spin_orbit_eV": 1.27, "least_direct_gap_with_spin_orbit_eV": 1.27, "dimensions_of_bonding": 3, "is_polar": false, "nearest_neighbours_Å": {"P–O": 1.48, "Pt–O": 2.03, "Ba–O": 2.61}, "neighbours": {"Ba": "6 O at 2.61 to 2.79 Å [BaO₆ octahedron, angles 78 to 108°; 2 more O at 3.38 Å]", "Pt": "4 O (2 at 2.03 and 2 at 2.04 Å) [PtO₄ square]", "P1 and P2": "4 O at 1.48 to 1.62 Å", "O1": "2 P at 1.61 and 1.62 Å (126° apart)", "O2 and O3": "1 P at 1.48 to 1.49 Å and 1 Ba at 2.61 to 2.71 Å", "O4 and O5": "1 P at 1.54 to 1.55 Å, 1 Pt at 2.03 to 2.04 Å (P–O–Pt 117 to 118°) and 1 Ba at 2.74 to 2.79 Å"}, "shortest_distances_of_other_pairs_Å": {"Pt–Pt": 3.1}, "lowest_mixture_of_other_formulas": [{"formula": "BaP2O6", "space_group": "P2_1/c", "share_of_atoms": 0.818, "formation_energy_eV_per_atom": -2.737, "structure_is_from": "the Materials Project"}, {"formula": "Pt3O4", "space_group": "Pm-3n", "share_of_atoms": 0.159, "formation_energy_eV_per_atom": -0.575, "structure_is_from": "the Materials Project"}, {"formula": "Pt", "share_of_atoms": 0.023}], "energy_above_that_mixture_meV_per_atom": -2}, "notes_on_the_results": {"notes": ["Through its 6 O, Ba shares corners with 4 Pt and 6 P. Through its 4 O, Pt shares corners with 4 Ba and 4 P. Through its 4 O, each P shares corners with 3 Ba, 2 Pt and 1 P (P–O–P 126°).", "The relaxed crystal is itself among the listed phases, one built by analogy with a form of BaPdP₂O₇.", "No moments survive from a start with parallel spins.", "The band gap is direct, at the zone-boundary point k = (0.5, 0, 0.5). The valence bands are as high at Γ, to within 0.01 eV. Here k is in the reciprocal axes of the conventional cell."]}, "run_times": {"relaxation_and_ground_state": ["The learned potential PET-MAD, first guess at the structure, which DFT may not use (44 atoms): 10 s on 4 vCPUs (Intel Xeon).", "r²SCAN single point, 2 runs (44 atoms): 16 s (18 k-points, spin-polarised) and 25 s (64 k-points) on 16 vCPUs (AMD EPYC).", "r²SCAN single point (44 atoms, 12 k-points): 31 s on 4 vCPUs (AMD EPYC).", "r²SCAN relaxation (44 atoms, 36 k-points, 8 steps): 32 s on 16 vCPUs (AMD EPYC).", "r²SCAN single point with band energies, 2 runs (44 atoms, 18 k-points): 16 s (bands at 8 k-points) and 25 s (bands at 36 k-points) on 16 vCPUs (AMD EPYC).", "r²SCAN+SOC single point with band energies (44 atoms, 12 k-points, bands at 9 k-points): 32 s on 16 vCPUs (AMD EPYC).", "Together these used 42 vCPU-minutes."]}}